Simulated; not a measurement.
{"formula": "Ac2ZrP2N6", "space_group": "R-3m", "property": "relaxed structure and formation energy", "method": {"name": "r²SCAN", "program": "dft", "known_error": "On compounds other than oxides and halides in our tests, it missed measured formation enthalpies by 0.06 eV per atom and volumes by 1.6% on average. Its competing phases and elements may have used any of our builds."}, "notes": ["A learned potential took the relaxation's first steps, and DFT finished it. No distortion of lower symmetry was looked for, except any that an order of spins or orbitals brings, so the crystal may be unstable against one.", "The values with spin–orbit coupling rest on a further run, with no atom moved. All the others leave it out.", "In our tests the cohesive energies of 22 transition metals missed by 0.4 eV per atom on average, and a compound carries its elements' errors in proportion.", "The formation energy is relative to fcc Ac, ω-Zr (lower in r²SCAN than its usual form), black P (measured enthalpies usually start from red P or else from white P, which lies higher) and N₂ molecules.", "Our list of phases has no other structure of this formula, so none was compared.", "Actinium has no stable isotope, so this crystal is radioactive.", "The gap in r²SCAN is typically 20 to 30% too narrow, by our tests."], "structure": {"cell": {"a": 5.706, "c": 16.549}, "sites": [["Ac", "6c", 0, 0, 0.2331], ["Zr", "3a", 0, 0, 0], ["P", "6c", 0, 0, 0.4366], ["N", "18h", 0.1587, 0.8413, 0.5877]], "relaxed_in": "r²SCAN", "before_relaxation": {"source": "a calculated one from the Alexandria database", "space_group": "R-3m", "cell": {"a": 5.727, "c": 16.691}, "sites": [["Ac", "6c", 0, 0, 0.2314], ["Zr", "3a", 0, 0, 0], ["P", "6c", 0, 0, 0.4369], ["N", "18h", 0.1591, 0.8409, 0.5869]]}}, "values": {"formation_energy_eV_per_atom": -1.434, "energy_above_hull_meV_per_atom": 0, "cohesive_energy_eV_per_atom": 5.82, "band_gap_eV": 2.04, "gap_is_direct": false, "least_direct_gap_eV": 2.48, "density_g_per_cm3": 7.38, "volume_Å3_per_atom": 14.14, "magnetic_order": "none", "formation_energy_with_spin_orbit_eV_per_atom": -1.43, "band_gap_with_spin_orbit_eV": 1.96, "least_direct_gap_with_spin_orbit_eV": 2.39, "dimensions_of_bonding": 3, "is_polar": false, "nearest_neighbours_Å": {"P–N": 1.62, "Zr–N": 2.17, "Ac–N": 2.88}, "neighbours": {"Ac": "12 N (6 at 2.88, 3 at 3.08 and 3 at 3.36 Å) and 4 P (3 at 3.29 and 1 at 3.37 Å) [3 more P at 3.93 Å]", "Zr": "6 N at 2.17 Å [ZrN₆ octahedron]", "P": "3 N at 1.62 Å, 1 P at 2.10 Å and 4 Ac (3 at 3.29 and 1 at 3.37 Å)", "N": "1 P at 1.62 Å, 1 Zr at 2.17 Å (P–N–Zr 157°) and 4 Ac (2 at 2.88, 1 at 3.08 and 1 at 3.36 Å)"}, "shortest_distances_of_other_pairs_Å": {"Ac–Zr": 3.69, "Ac–Ac": 3.96}, "lowest_mixture_of_other_formulas": [{"formula": "Ac2P3N7", "space_group": "C2/c", "share_of_atoms": 0.589, "formation_energy_eV_per_atom": -1.235, "structure_is_by_analogy": true}, {"formula": "AcZr4N6", "space_group": "Cmcm", "share_of_atoms": 0.25, "formation_energy_eV_per_atom": -1.818, "structure_is_from": "Alexandria"}, {"formula": "Ac3PN5", "space_group": "I4/mcm", "share_of_atoms": 0.118, "formation_energy_eV_per_atom": -1.304, "structure_is_from": "Alexandria"}, {"formula": "AcP", "space_group": "Fm-3m", "share_of_atoms": 0.043, "formation_energy_eV_per_atom": -1.75, "structure_is_by_analogy": true}], "energy_above_that_mixture_meV_per_atom": -23}, "notes_on_the_results": {"notes": ["The hull is built from a list of measured and predicted phases of these elements, in the same method. Most of those were relaxed by a learned potential and then loosely by DFT, which in a few left the potential's cell as it was. Where a further search of such a phase's structure and magnetic order ended lower and lowers the hull, that result counts.", "Through its 12 N, Ac shares faces with 6 Ac, 4 Zr and 1 P, edges with 3 P, and corners with 12 Ac and 3 P. Through its 6 N, Zr shares faces with 8 Ac, and corners with 6 P. Through its 3 N, P shares a face with 1 Ac, edges with 3 Ac, and corners with 3 Ac and 3 Zr.", "No moments survive from a start with parallel spins.", "The band gap is indirect, from the zone-boundary point k = (0, 0, 1.5) to Γ. The least direct gap lies at Γ. Here k is in the reciprocal axes of the conventional cell."]}, "run_times": {"relaxation_and_ground_state": ["The learned potential PET-MAD, first guess at the structure, which DFT may not use (11 atoms): 12 s on 4 vCPUs (Intel Xeon).", "r²SCAN single point, 3 runs (11 atoms): from 3 s (50 k-points) to 19 s (4×4×4 k-mesh, spin-polarised) on 4 vCPUs, summing to 31 s.", "r²SCAN relaxation (11 atoms, 4×4×4 k-mesh, 7 steps): 34 s on 4 vCPUs (Intel Xeon).", "r²SCAN single point with band energies, 2 runs (11 atoms, 4×4×4 k-mesh): 7 s (bands at 19 k-points) and 25 s (bands at 61 k-points) on 4 vCPUs.", "r²SCAN+SOC single point with band energies (11 atoms, 50 k-points, bands at 9 k-points): 27 s on 4 vCPUs (AMD EPYC).", "Together these used 9.1 vCPU-minutes."]}}